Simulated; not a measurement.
{"formula": "BaMg5Si3", "space_group": "Cmcm", "property": "Bader charges", "method": {"name": "r²SCAN, with Bader's analysis of the density", "program": "our DFT code", "known_error": "In our tests on over 100 crystals, our DFT code's and VASP's mean charges of an element differed by 0.01 e in the median, and by about 0.3 e at most, in perchlorates, where our DFT code's match a calculation with all the electrons."}, "notes": ["A Bader charge is not an oxidation state: in a salt it's usually smaller, and in an alloy it also counts how the atoms share the space.", "Our own script averages the atoms' charges, and gives any maximum of the density on a bond between two like atoms of a non-metal or metalloid to those atoms.", "Electrons between the atoms, as in an electride, count as an atom's unless the density has a maximum there."], "caution": "The crystal's structure or ground state is in some doubt; see the notes after the results.", "structure": {"cell": {"a": 4.404, "b": 14.418, "c": 13.126}, "sites": [["Ba", "4c", 0, 0.1613, 0.25], ["Mg", "4a", 0, 0, 0], ["Mg", "8f", 0, 0.1935, 0.563], ["Mg", "8f", 0, 0.4495, 0.1413], ["Si", "4c", 0, 0.9, 0.25], ["Si", "8f", 0, 0.3775, 0.549]], "relaxed_in": "r²SCAN", "starting_structure": "a calculated one from the Alexandria database"}, "values": {"mean_charges_e": {"Ba": 1.31, "Mg": 1.52, "Si": -2.96}, "mean_basin_volumes_Å3": {"Ba": 30.1, "Mg": 7.2, "Si": 47.3}}, "ground_state": {"method": "r²SCAN", "program": "our DFT code", "energy_above_hull_meV_per_atom": 37, "magnetic_order": "none"}, "notes_on_the_results": {"notes": ["The remaining notes are on the crystal's structure and ground state.", "The ground state's bands, in r²SCAN, touch or overlap only slightly, and that functional can close a real gap."]}, "run_times": {"this_property": ["Our DFT code, r²SCAN single point with Bader charges (18 atoms, 240 k-points): 17 s on 16 vCPUs (AMD EPYC)."]}}